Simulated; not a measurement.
{"formula": "Hf3ZrFe4", "space_group": "P4/mmm", "property": "magnetic ground state among collinear orders", "method": {"name": "r²SCAN", "program": "dft", "known_error": "On metals of V to Ni other than oxides and halides in our tests, it told rightly whether a magnet has a net moment or is an antiferromagnet in 82 of 96, made strong magnets' net moments 14% too large on average, and gave moments to 13 of 22 that have no magnetic order. Its competing phases and elements may have used any of our builds. Put on one zero, their energies agreed within 0.13 meV per atom in nine of ten, but about one magnetic run in fifty ended in another state."}, "notes": ["The moments are spins alone, and a site's is that within a sphere whose radius is about 0.4 of its atom's shortest bond.", "A label such as Fe1 counts that element's sites, in the structure's order.", "The values with spin–orbit coupling rest on a further run, with no atom moved and the spins started along c. All the others leave it out.", "r²SCAN puts the magnetic metals Cr, Fe and Co too low in energy beside many of their compounds, so one that has been made can seem unstable, most of all where that element is among its competing phases.", "Plain r²SCAN's moments in the antiferromagnetic metals that we tested were about right where the measured ones are large, but 1 to 2 μB too high where those are about 2 μB or less. Plain r²SCAN also gives moments, small or large, to many metals that have no magnetic order."], "caution": "Some of these results are doubtful; see the notes after them.", "structure": {"cell": {"a": 3.158, "c": 12.486}, "sites": [["Hf", "1a", 0, 0, 0], ["Hf", "2g", 0, 0, 0.2488], ["Zr", "1b", 0, 0, 0.5], ["Fe", "2h", 0.5, 0.5, 0.1244], ["Fe", "2h", 0.5, 0.5, 0.3732]], "relaxed_in": "r²SCAN", "starting_structure": "a calculated one from the Alexandria database"}, "values": {"magnetic_order": "antiferromagnetic", "kind_of_order_is_decided_in_this_method": true, "net_moment_μB_per_formula_unit": 0.0, "site_moments_μB": {"Fe1": [1.02, -1.02], "Fe2": [1.17, -1.17]}, "with_spin_orbit": {"sizes_of_spin_moments_μB": {"Fe": {"from": 0.94, "to": 1.15}}}, "without_it_on_the_same_k_points": {"sizes_of_spin_moments_μB": {"Fe": {"from": 0.97, "to": 1.16}}}, "list_of_orders": [{"order": "the ground state's order (spins opposed in all of the Fe1–Fe1 pairs at 3.10 Å, all of the Fe1–Fe2 pairs at 3.10 Å, none of the Fe1–Fe1 pairs at 3.15 Å, none of the Fe2–Fe2 pairs at 3.15 Å and all at 3.18 Å)", "energy_meV_per_magnetic_atom": -19.6}, {"order": "spins opposed in none of the Fe1–Fe1 pairs at 3.10 Å, none of the Fe1–Fe2 pairs at 3.10 Å, half of the Fe1–Fe1 pairs at 3.15 Å, half of the Fe2–Fe2 pairs at 3.15 Å and none at 3.18 Å", "energy_meV_per_magnetic_atom": -14.4}, {"order": "spins opposed in none of the Fe1–Fe1 pairs at 3.10 Å, all of the Fe1–Fe2 pairs at 3.10 Å, none of the Fe1–Fe1 pairs at 3.15 Å, none of the Fe2–Fe2 pairs at 3.15 Å and all at 3.18 Å", "energy_meV_per_magnetic_atom": -12.4}, {"order": "spins opposed in none of the Fe1–Fe1 pairs at 3.10 Å, all of the Fe1–Fe2 pairs at 3.10 Å, none of the Fe1–Fe1 pairs at 3.15 Å, none of the Fe2–Fe2 pairs at 3.15 Å and none at 3.18 Å (0.7 to 0.9 μB on Fe)", "energy_meV_per_magnetic_atom": 0}]}, "ground_state": {"method": "r²SCAN", "program": "dft", "energy_above_hull_meV_per_atom": 95}, "notes_on_the_results": {"notes": ["By their coarse meshes of k-points, the list's energies can be several meV off.", "Spins are opposed in all of the Fe1–Fe1 pairs at 3.11 Å and in all of the Fe1–Fe2 pairs at 3.11 Å. The spins form alternating (001) layers, 3.2 Å apart.", "This is the lowest state found from 31 collinear starts. The list's distances and energies, per Fe, are from rougher runs with fewer k-points, on the structure relaxed from parallel spins. With the two compared states relaxed and with the full k-points, this state lies 52 meV per Fe below the state whose large Fe spins are parallel. The list leaves out further states, from −8.3 up."]}}